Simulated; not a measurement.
{"formula": "BaMgRhIn2", "space_group": "P4/mmm", "property": "magnetic ground state among collinear orders", "method": {"name": "r²SCAN", "program": "dft", "known_error": "On metals with no moment on V to Ni or in an f shell in our tests, it told rightly whether a magnet has a net moment or is an antiferromagnet in 4 of 7, gave moments to 7 of 18 that have no magnetic order, and made weak magnets' moments several times too large. Its competing phases and elements may have used any of our builds. Put on one zero, their energies agreed within 0.13 meV per atom in nine of ten, but about one magnetic run in fifty ended in another state."}, "notes": ["The moments are spins alone, and a site's is that within a sphere whose radius is about 0.4 of its atom's shortest bond."], "caution": "Some of these results are doubtful; see the notes after them.", "values": {"magnetic_order": "ferromagnetic", "kind_of_order_is_decided_in_this_method": true, "net_moment_μB_per_formula_unit": 0.71, "magnetisation_T": 0.061, "site_moments_μB": {"Ba": 0.12, "Rh": 0.19}, "spin_polarisation_at_fermi_level_percent": -19, "list_of_orders": [{"order": "parallel spins", "energy_meV_per_magnetic_atom": 0}, {"order": "no moments", "energy_meV_per_magnetic_atom": 18.9}]}, "structure": {"cell": {"a": 5.178, "c": 5.085}, "sites": [["Ba", "1a", 0, 0, 0], ["Mg", "1c", 0.5, 0.5, 0], ["Rh", "1d", 0.5, 0.5, 0.5], ["In", "2e", 0, 0.5, 0.5]], "relaxed_in": "r²SCAN", "starting_structure": "a calculated one from the Alexandria database"}, "ground_state": {"method": "r²SCAN", "program": "dft", "energy_above_hull_meV_per_atom": 80}, "notes_on_the_results": {"notes": ["By their coarse meshes of k-points, the list's energies can be several meV off.", "The polarisation is averaged over about 0.1 eV, and is negative since it favours the minority spin.", "DFT often gives a metal weak moments that the real one lacks, so this one's may not be real.", "This is the lowest state found from eight collinear starts. The list's distances and energies, per Rh, are from rougher runs with fewer k-points, on the structure relaxed from parallel spins. With the two compared states relaxed and with the full k-points, the best other state lies 11.9 meV per Rh higher. Most of the moment lies outside the spheres of the atoms that count as magnetic, so these energies aren't couplings between those atoms' spins."]}}